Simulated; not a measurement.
{"material": "amorphous SiO₂/largely crystalline HfO₂ with an oxide layer of 50% Ge and 50% In", "family": "dipole layers between amorphous silica and largely crystalline hafnia", "design": {"dopant": "In", "codopant": "Ge", "share": 50}, "added_cations_1e14_per_cm2": {"Ge": 3.63, "In": 3.63}, "method": "Learned potentials made this structure. NEP89 quenched the two films, and PET-MAD relaxed them, and then, with every mass set to 25 u, melted the middle of the stack at 5000 K, held it at 3200 K for 4.5 ps, cooled it to 1400 K in 9 ps and then to 100 K, and relaxed it. r²SCAN at 500 eV (PAW, Γ point, dipole correction) then relaxed it for up to 12 steps, towards 0.12 eV/Å. Atoms tagged 0 stayed where the potentials put them, and those tagged 2 moved as one body. The undoped stacks' and crystalline oxides' values were calculated beforehand in the DFT code, with the same PAW files. A threshold shift is the vacuum step of a blank, which is the same stack with a layer of HfO₂, less this stack's.", "check_against_measurements": "This method missed its check: for six elements, differences between mean shifts were 0.32 V off, where 0.25 was allowed and predicting no change gives 0.44. That supports a large change's direction, and not its size. The other quantities are unchecked. No measured shift was compared for Ge. No measured shift was compared for In.", "limits": "There is no silicon channel, gate metal or fixed charge, and the layer was put at the interface by hand. The potentials have no explicit long-range electrostatics. PET-MAD's energies favour large dipoles more than r²SCAN's do, so it probably exaggerates differences between layers. The slab's free faces can set its gap. The melt's height is fixed by an assumed volume for each oxide, which the added thickness mostly repeats.", "note": "This is one small glass. Its step scatters from glass to glass by 0.6 to 1.2 V, depending on the layer, so only the mean of many is a prediction. A state's shares are as the DFT code divides it among the atoms, and another division would give other shares.", "zero_of_the_shifts": "The blank only adds HfO₂ to HfO₂, which should shift nothing, yet its vacuum step lies 0.26 ± 0.05 V from that of the stack with no layer, for an unknown cause. So the zero of these shifts is unsure by about that much, and those from the blank were mostly more negative than the measured ones. This layer's mean shift is negative from the blank and positive from the stack with no layer, so the calculation doesn't show which way it moves a threshold.", "threshold_shift_of_all_cells_V": {"mean": -0.031, "standard_error": 0.067, "cells": 126, "mean_from_the_stack_with_no_layer": 0.234}, "r2SCAN": {"vacuum_step_hafnia_less_silica_eV": -1.461, "slab_gap_eV": 3.472, "highest_filled_state_shares": {"O": 0.95, "Si": 0.0, "Hf": 0.02, "In": 0.03, "Ge": 0.0}, "lowest_empty_state_shares": {"O": 0.56, "Si": 0.03, "Hf": 0.04, "In": 0.31, "Ge": 0.06}, "threshold_shift_V": -0.0, "largest_force_left_eV_per_angstrom": 0.102, "dopants": {"Ge": {"effective_coordination_number": 3.97, "oxygen_bond_angstrom": 1.768, "share_of_its_oxygens_on_Si": 0.2, "share_of_its_oxygens_on_Hf": 0.6}, "In": {"effective_coordination_number": 4.96, "oxygen_bond_angstrom": 2.144, "share_of_its_oxygens_on_Si": 0.33, "share_of_its_oxygens_on_Hf": 0.61}}, "Si_O_Si_bridges": 43, "oxygens_on_one_Si": 10, "O_O_bonds": 0}, "structure_from_the_learned_potentials": {"cell_angstrom": [10.5, 10.5, 29.0], "elements": "O Si O O O O O O O O O O O Si Si Si O O Si Si O O O O Si Si O Si Si O Si O Si O O O O Si O Si Si O O O Si O O O O O Si O O O O O O O Si O Si O Si O O Si Si Si Si O O O Hf O O Hf Hf O O O O O O O O O O O O Hf O O O Hf O Hf O O O O O O Hf O Hf O O Hf Hf Hf O O Hf O O O Hf Hf O O O O Hf O Hf Hf O Hf O Hf O Hf O O Hf Hf O O O Hf O O O Hf O O O In O O O O O O Ge O O O Ge In In In Ge O O Ge", "tags": "0110011100010000110011011111000110010011100000101001011000011110001100111112112222211121222111121121222111221121222211221121212211222112221112121111111111111111111111", "positions_angstrom": [[9.02, 7.674, 6.136], [7.922, 8.711, 12.33], [2.955, 7.34, 10.871], [6.569, 7.898, 8.746], [5.704, 0.952, 7.787], [4.651, 9.188, 10.886], [7.333, 7.43, 13.1], [2.775, 1.71, 9.759], [7.184, 9.766, 6.198], [5.627, 4.313, 5.57], [6.888, 3.154, 7.454], [2.583, 1.973, 12.39], [9.786, 10.264, 6.095], [10.114, 6.482, 6.474], [3.222, 9.884, 6.416], [6.782, 3.162, 5.826], [2.209, 3.835, 14.215], [0.294, 1.861, 16.731], [4.653, 4.762, 6.835], [9.652, 3.538, 6.11], [5.713, 5.637, 10.409], [0.403, 6.786, 10.663], [3.261, 10.345, 7.968], [6.032, 2.979, 9.776], [5.625, 4.083, 10.946], [1.897, 6.572, 9.942], [2.065, 9.768, 10.214], [3.059, 2.423, 13.887], [9.175, 4.836, 8.732], [6.327, 1.685, 5.336], [5.993, 0.391, 6.263], [6.781, 10.301, 9.837], [3.089, 8.917, 11.167], [0.166, 2.249, 5.969], [3.303, 5.57, 6.411], [0.201, 4.862, 12.604], [5.41, 5.811, 7.801], [2.508, 6.942, 6.828], [10.38, 7.359, 16.11], [6.162, 3.182, 13.931], [7.622, 8.979, 9.392], [2.224, 7.022, 8.42], [3.272, 8.268, 6.335], [9.987, 6.098, 8.066], [8.67, 9.215, 6.626], [1.891, 0.118, 5.794], [8.212, 8.351, 10.754], [4.352, 3.371, 7.672], [4.902, 1.16, 11.337], [10.084, 5.055, 5.663], [0.534, 0.724, 6.498], [9.732, 4.386, 10.183], [1.067, 7.062, 6.116], [2.713, 9.218, 12.73], [6.392, 3.851, 12.413], [8.748, 9.251, 8.248], [8.274, 3.358, 5.254], [9.363, 3.619, 7.693], [5.638, 2.512, 8.26], [4.074, 3.656, 11.168], [5.782, 10.319, 11.131], [5.324, 6.637, 18.276], [0.359, 5.165, 11.031], [4.597, 10.316, 5.696], [0.81, 0.624, 8.127], [6.348, 6.304, 9.001], [3.574, 2.112, 11.12], [4.918, 4.418, 16.402], [2.168, 0.381, 9.017], [7.698, 5.417, 8.996], [6.771, 9.914, 12.362], [1.827, 4.954, 10.272], [0.126, 7.684, 18.348], [7.226, 0.986, 19.93], [7.113, 9.008, 20.026], [1.911, 0.849, 23.313], [1.91, 10.305, 19.633], [1.812, 7.081, 14.191], [3.66, 7.248, 23.745], [3.66, 10.055, 23.686], [7.158, 10.057, 23.693], [7.162, 1.998, 23.744], [3.66, 4.806, 23.691], [7.004, 7.585, 16.245], [7.317, 6.293, 19.664], [3.8, 3.753, 19.925], [8.9, 4.852, 21.737], [3.857, 3.237, 16.539], [8.909, 7.574, 21.93], [8.909, 0.852, 23.316], [5.409, 10.1, 21.732], [3.614, 0.971, 20.023], [7.131, 3.792, 20.048], [5.426, 10.474, 19.648], [1.896, 6.354, 17.86], [1.91, 6.1, 23.318], [8.234, 5.532, 14.887], [5.887, 4.209, 17.736], [8.899, 10.101, 21.731], [4.704, 7.479, 14.056], [7.158, 4.808, 23.699], [5.409, 4.852, 21.736], [5.411, 0.851, 23.317], [1.712, 3.506, 18.281], [5.513, 5.18, 19.641], [3.542, 6.246, 19.871], [3.66, 1.996, 23.743], [0.161, 3.437, 22.217], [1.663, 0.218, 16.167], [1.86, 5.062, 19.628], [1.908, 4.848, 21.735], [2.39, 0.879, 17.912], [3.662, 8.686, 22.214], [1.911, 2.322, 21.926], [5.41, 7.573, 21.932], [1.908, 10.097, 21.73], [3.617, 7.688, 18.444], [8.918, 4.97, 19.619], [0.158, 10.056, 23.683], [0.161, 7.248, 23.743], [3.522, 8.91, 20.053], [0.157, 9.025, 20.05], [0.161, 8.685, 22.213], [0.134, 3.709, 20.122], [7.16, 3.442, 22.22], [8.815, 10.32, 19.48], [7.162, 7.25, 23.746], [3.661, 3.437, 22.217], [0.152, 6.255, 19.797], [6.454, 6.662, 14.65], [0.162, 1.997, 23.742], [8.909, 6.102, 23.321], [5.412, 2.324, 21.931], [5.27, 9.082, 18.159], [6.968, 7.838, 18.249], [5.411, 6.101, 23.321], [8.91, 2.325, 21.929], [0.159, 4.806, 23.688], [4.106, 5.829, 16.264], [3.614, 2.372, 18.402], [10.037, 2.372, 13.978], [1.91, 7.571, 21.928], [1.769, 8.93, 18.058], [7.16, 8.691, 22.217], [5.354, 1.443, 18.181], [7.242, 2.276, 14.662], [8.896, 8.732, 18.181], [9.031, 1.38, 15.553], [8.318, 0.836, 17.524], [2.801, 9.118, 15.589], [2.558, 1.303, 14.884], [9.302, 9.167, 13.001], [0.11, 1.05, 19.39], [4.659, 2.557, 13.879], [0.158, 2.553, 18.367], [9.115, 6.042, 17.787], [5.825, 4.513, 14.983], [0.24, 4.766, 15.55], [3.192, 8.252, 14.134], [7.188, 2.413, 18.318], [0.089, 8.413, 14.301], [2.123, 5.681, 15.794], [0.404, 3.805, 13.986], [9.094, 3.448, 18.177], [10.413, 10.155, 15.407], [9.38, 5.889, 16.062]]}, "structure_after_r2SCAN": {"cell_angstrom": [10.5, 10.5, 29.0], "elements": "O Si O O O O O O O O O O O Si Si Si O O Si Si O O O O Si Si O Si Si O Si O Si O O O O Si O Si Si O O O Si O O O O O Si O O O O O O O Si O Si O Si O O Si Si Si Si O O O Hf O O Hf Hf O O O O O O O O O O O O Hf O O O Hf O Hf O O O O O O Hf O Hf O O Hf Hf Hf O O Hf O O O Hf Hf O O O O Hf O Hf Hf O Hf O Hf O Hf O O Hf Hf O O O Hf O O O Hf O O O In O O O O O O Ge O O O Ge In In In Ge O O Ge", "tags": "0110011100010000110011011111000110010011100000101001011000011110001100111112112222211121222111121121222111221121222211221121212211222112221112121111111111111111111111", "positions_angstrom": [[9.02, 7.674, 6.136], [8.033, 8.958, 12.233], [2.908, 7.419, 10.908], [6.569, 7.898, 8.746], [5.704, 0.952, 7.787], [4.597, 9.256, 11.041], [7.614, 7.696, 13.132], [2.782, 1.742, 9.678], [7.184, 9.766, 6.198], [5.627, 4.313, 5.57], [6.888, 3.154, 7.454], [2.512, 1.99, 12.282], [9.786, 10.264, 6.095], [10.114, 6.482, 6.474], [3.222, 9.884, 6.416], [6.782, 3.162, 5.826], [1.987, 3.838, 14.07], [0.107, 2.089, 16.444], [4.653, 4.762, 6.835], [9.652, 3.538, 6.11], [5.682, 5.682, 10.391], [0.357, 6.889, 10.594], [3.261, 10.345, 7.968], [6.025, 3.008, 9.762], [5.572, 4.124, 10.892], [1.881, 6.647, 9.952], [2.049, 9.825, 10.25], [2.923, 2.484, 13.778], [9.175, 4.836, 8.732], [6.327, 1.685, 5.336], [5.993, 0.391, 6.263], [6.691, 10.299, 9.792], [3.025, 8.986, 11.258], [0.166, 2.249, 5.969], [3.303, 5.57, 6.411], [0.064, 5.08, 12.578], [5.41, 5.811, 7.801], [2.508, 6.942, 6.828], [10.06, 7.647, 15.747], [5.996, 3.381, 13.867], [7.586, 9.011, 9.356], [2.224, 7.022, 8.42], [3.272, 8.268, 6.335], [9.987, 6.098, 8.066], [8.67, 9.215, 6.626], [1.891, 0.118, 5.794], [8.196, 8.417, 10.709], [4.352, 3.371, 7.672], [4.88, 1.238, 11.296], [10.084, 5.055, 5.663], [0.534, 0.724, 6.498], [9.733, 4.411, 10.18], [1.067, 7.062, 6.116], [2.536, 9.278, 12.803], [6.331, 3.931, 12.345], [8.748, 9.251, 8.248], [8.274, 3.358, 5.254], [9.363, 3.619, 7.693], [5.638, 2.512, 8.26], [4.019, 3.703, 11.082], [5.748, 10.386, 11.123], [5.056, 7.109, 17.985], [0.302, 5.284, 11.005], [4.597, 10.316, 5.696], [0.81, 0.624, 8.127], [6.348, 6.304, 9.001], [3.538, 2.157, 11.05], [4.7, 4.888, 16.144], [2.168, 0.381, 9.017], [7.698, 5.417, 8.996], [6.818, 10.082, 12.313], [1.798, 5.042, 10.331], [-0.166, 8.052, 18.025], [6.951, 1.437, 19.604], [6.823, 9.468, 19.732], [1.628, 1.327, 23.005], [1.63, 10.733, 19.366], [1.776, 7.178, 14.182], [3.377, 7.726, 23.436], [3.377, 10.533, 23.377], [6.876, 10.535, 23.385], [6.879, 2.476, 23.435], [3.378, 5.284, 23.382], [6.819, 7.879, 16.004], [7.067, 6.73, 19.328], [3.508, 4.224, 19.642], [8.618, 5.33, 21.429], [3.479, 3.851, 16.323], [8.627, 8.052, 21.621], [8.627, 1.33, 23.007], [5.126, 10.578, 21.423], [3.355, 1.455, 19.773], [6.863, 4.232, 19.733], [5.156, 10.934, 19.339], [1.614, 6.754, 17.534], [1.628, 6.578, 23.009], [7.97, 5.568, 14.81], [5.638, 4.648, 17.464], [8.617, 10.579, 21.423], [4.719, 7.73, 13.714], [6.876, 5.286, 23.39], [5.127, 5.33, 21.428], [5.129, 1.329, 23.009], [1.414, 3.938, 17.957], [5.243, 5.659, 19.346], [3.252, 6.715, 19.492], [3.378, 2.474, 23.435], [-0.122, 3.915, 21.909], [1.526, 0.321, 16.052], [1.58, 5.533, 19.328], [1.625, 5.326, 21.427], [2.149, 1.299, 17.678], [3.38, 9.164, 21.906], [1.628, 2.8, 21.617], [5.128, 8.051, 21.624], [1.625, 10.575, 21.422], [3.361, 8.168, 17.997], [8.656, 5.354, 19.319], [-0.124, 10.534, 23.375], [-0.121, 7.726, 23.435], [3.242, 9.371, 19.676], [-0.112, 9.468, 19.753], [-0.122, 9.163, 21.905], [-0.138, 4.172, 19.826], [6.878, 3.92, 21.912], [8.552, 10.735, 19.181], [6.879, 7.728, 23.437], [3.378, 3.915, 21.909], [-0.107, 6.721, 19.538], [6.417, 6.912, 14.426], [-0.12, 2.475, 23.434], [8.626, 6.58, 23.012], [5.13, 2.802, 21.623], [5.028, 9.562, 17.828], [6.691, 8.287, 17.968], [5.129, 6.579, 23.013], [8.628, 2.803, 21.621], [-0.123, 5.284, 23.38], [3.949, 6.315, 15.94], [3.331, 2.814, 18.175], [9.782, 2.504, 13.704], [1.628, 8.049, 21.619], [1.41, 9.392, 17.734], [6.877, 9.169, 21.909], [5.066, 1.925, 17.862], [7.045, 2.531, 14.703], [8.63, 9.099, 17.912], [8.869, 1.521, 15.326], [8.084, 1.146, 17.28], [2.893, 9.138, 15.706], [2.562, 1.33, 14.793], [9.449, 9.53, 12.692], [-0.155, 1.49, 19.12], [4.508, 2.735, 13.805], [-0.09, 2.916, 18.011], [8.98, 6.357, 17.52], [5.58, 4.797, 14.743], [0.031, 4.918, 15.379], [3.179, 8.294, 14.182], [6.944, 2.815, 17.954], [0.132, 8.604, 13.986], [1.981, 5.637, 15.712], [0.196, 3.9, 13.859], [8.847, 3.796, 17.86], [10.346, 10.329, 15.177], [9.211, 6.11, 15.802]]}, "run_times": ["melt and quench of 2 cells with the learned potential PET-MAD, 64 runs (166 atoms): 2,093 to 8,731 s each on 4 vCPUs (AMD EPYC, Intel Xeon).", "r²SCAN relaxation, 128 runs (166 atoms): 123 to 1,197 s each on 16 vCPUs (AMD EPYC, Intel Xeon).", "HSE06 single point, 4 runs (166 atoms): 577 to 977 s each on 16 vCPUs (AMD EPYC, Intel Xeon)."]}